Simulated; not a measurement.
{"fragment": "TaBr", "formula": "TaBr", "covered_by": "Al*, 9 in the cell, or 6.5 a nm²", "face": "Al₃Ta(110)", "about": "Part of a network of reactions for the thermal atomic layer deposition of Al3Ta on itself. The slab was cut from the crystal at rev-vdW-DF2's lattice (a = 3.846, c = 8.550 Å), and is 8.1 Å thick, with its lowest 57% of atoms held and Al outermost. In rev-vdW-DF2 it had the lowest surface energy of 23 endings of 9 low-index faces that aren't polar, each in its smallest cell, at chemical potentials midway between those of the film's equilibria with its two neighbouring solids. In rev-vdW-DF2's tests of this slab with Cl, CO and an adatom, a finer k-mesh than the energies' moved an energy of adsorption by up to 0.01 eV (0.7%), a wider cell (where the site was the same) by 0.01 eV (0.6%), and more held layers by 0.04 eV (2.3%), where the percentages are of those energies' mean size.", "method": "Plane-wave PAW DFT in our DFT code. rev-vdW-DF2 made the structures and vibrations, from starts that learned potentials proposed, and r²SCAN+rVV10, optB88-vdW and RPBE are single points on those structures. optB88-vdW is close kin to rev-vdW-DF2, so their agreement shows little. RPBE has no dispersion, so it binds large fragments too weakly, to the slab and to each other. A star marks what is adsorbed. Energies are electronic, with no zero-point energy unless they say so. PET-MAD ran with D3 dispersion. The slab is Al66Ta18, with its lowest 48 atoms held, in a cell of 1.40 nm² by 27.5 Å, with a dipole correction. Its k-mesh is 2×2 shifted for structures and 3×3 for energies, which are extrapolated from a Gaussian smearing of 0.2 eV. Each energy had a search for lower electronic states. rev-vdW-DF2's also tested for a magnet, and the other methods have spin only where it found one. In a bond or a structure the slab's atoms are marked (s) and the layer's (l), and z is from the slab's highest atom under the layer alone. Atoms count as bonded within 1.22 times the sum of their covalent radii plus 0.1 Å, and hollows of different stacking aren't told apart. Wavenumbers are with the slab held still, so by the reduced mass the stretch of a bond to one of its atoms is too low, by up to about half where that atom is much the lighter. The layer is held still too, so the stretch of a heavy atom's bond to one of its light atoms can be several times too low. The layer serves as the surface. Its atoms stay near their places in the lowest arrangement found in which all touch the slab, and none of the slab's moves by over about 1.8 Å. Each energy is taken against that layer alone. Whatever the equation names is added to the whole layer. Whether such a layer would form, or last at a process's temperature, isn't tested here.", "the_layer_alone_in_rev-vdW-DF2": {"copies_by_their_bonds": {"Al to 5 Al": 5, "Al to 4 Al and 1 Ta": 4}, "contacts_of_bonding_length_between_copies": {"Al–Al": 8}}, "known_errors": ["Against 9 binding energies of H, O and small molecules on Ru, Rh and Ir, derived from measurements, the mean absolute error was 0.33 eV (29% of the mean size) in rev-vdW-DF2, 0.49 (43%) in r²SCAN+rVV10, 0.33 (29%) in optB88-vdW and 0.29 (25%) in RPBE. In rev-vdW-DF2, all of them were too strong. RPBE's error is mostly that of NH₃ and two alkanes, which it binds too weakly or not at all. In rev-vdW-DF2, 7 differences between them of over 0.2 eV (0.61 on average) were 25% off, and 100% had the right sign. So rev-vdW-DF2 missed our pass mark (0.2 eV and 25%, with differences under 50% off and 85% right in sign). Trends between faces are barely tested. No measured case had a halogen, a precursor or a large ligand, or was on Mo or a compound.", "In all 26 whole reactions that were checked against tabulated enthalpies (of metal halides, carbonyls and RuO₄), all four methods put the way from the gaseous precursor to the film too far uphill, by a mean 1.6 to 1.9 eV a molecule (47% to 57% of the mean size). Their spread doesn't show this error, and how it's shared among the steps is unknown.", "That check is of clean faces. Among spectators only two values were checked, water's binding among O on Ru and CO's barrier to burning among O on Rh (with 0.44 of a layer, against the measured 0.5), and the mean absolute error was 0.18 eV (20% of the mean size) in rev-vdW-DF2, 0.33 (37%) in r²SCAN+rVV10, 0.18 (21%) in optB88-vdW and 0.27 (30%) in RPBE. These are too few for a pass.", "A lower arrangement may exist. A fragment that is no step's reactant has seldom had such a start.", "Of 161 random states and tops on covered faces, a search twice as long from another seed found one lower by over 0.1 eV for 29 (18%), by 1.12 eV at most, and only a higher one for 25. It found one for 1 of the 2 that had none.", "In 14 random cases with no spin in the narrower cells, VASP's r²SCAN+rVV10 gave the saddles' heights over their two ends within 0.008 eV of this program's on average (1.0% of their mean size), and 0.04 eV at worst."], "search": "The learned potential PET-MAD relaxed 40 starts, and then 16 changes to the lowest. Another learned potential relaxed the lowest again, with more starts. DFT relaxed 5 of the proposed structures.", "reaction": "Ta(solid) + HBr(g) → TaBr* + 0.5 H2(g)", "its_energy_eV": {"covered": {"rev-vdW-DF2": -0.8, "r²SCAN+rVV10": -0.84, "optB88-vdW": -0.9, "RPBE": -0.6, "range": "0.30 eV, 38% of their mean size (0.10 eV without RPBE)", "signs": "agree"}, "clean": {"rev-vdW-DF2": -0.24, "r²SCAN+rVV10": -0.33, "optB88-vdW": -0.37, "RPBE": -0.25}}, "rise_from_the_clean_face_eV": {"rev-vdW-DF2": -0.56, "r²SCAN+rVV10": -0.51, "optB88-vdW": -0.53, "RPBE": -0.36, "range": "0.20 eV, 41% of their mean size (0.05 eV without RPBE)", "signs": "agree"}, "in_rev-vdW-DF2": {"bonded": "Ta to 6 Al and 1 Ta", "bonded_on_the_clean_face": "Ta to 5 Al", "bonds_to_the_slab_Å": {"Ta1–Al(s)": [2.7, 2.7, 3.0, 3.01, 3.11], "Ta1–Ta(s)": [2.73], "Ta1–Al(l)": [2.77]}, "own_bonds_Å": {"Ta1–Br2": 2.47}, "bader_charge_e": -0.46, "bader_charges_e": {"Ta1": 0.1, "Br2": -0.56}, "work_function_eV": {"the_layer_alone": 4.29, "with_it": 4.54}, "wavenumbers_cm-1": "27 28 96 108 110 234", "structure_Å": "Ta1 0.00 0.00 1.21; Br2 -0.54 0.00 3.62; Ta(s) 0.54 0.00 -1.47; Al(s) -2.19 0.00 -0.99; Al(s) -0.94 2.27 0.09; Al(s) 1.75 -2.13 0.02; Al(s) 1.75 2.13 0.01; Al(s) -0.95 -2.27 0.09; Al(l) 2.76 0.00 1.31"}, "run_times": ["a search for a fragment's layers with the learned potential PET-MAD (114 atoms): 2,377 s on 16 vCPUs (AMD EPYC).", "anneals by molecular dynamics, and relaxations with a learned potential, and not DFT (93 atoms): 103 s on one shared H100.", "relaxations with a learned potential, and not DFT, 2 runs (93 to 95 atoms): 2 to 4 s each on one shared H100.", "rev-vdW-DF2 relaxation of a slab in our DFT code, 10 runs (93 to 95 atoms): 46 to 429 s each on 16 vCPUs (AMD EPYC, Intel Xeon).", "rev-vdW-DF2 single point on a slab in our DFT code, with a search for lower electronic states, 5 runs (93 to 95 atoms): 23 to 497 s each on 16 vCPUs (AMD EPYC, Intel Xeon).", "a search for a fragment's poses with the learned potential PET-MAD (95 atoms): 259 s on 16 vCPUs (AMD EPYC).", "r²SCAN+rVV10 single point on a slab in our DFT code, with a search for lower electronic states, 2 runs (93 to 95 atoms): 324 to 510 s each on 16 vCPUs (Intel Xeon).", "optB88-vdW single point on a slab in our DFT code, with a search for lower electronic states, 2 runs (93 to 95 atoms): 92 to 181 s each on 16 vCPUs (Intel Xeon).", "RPBE single point on a slab in our DFT code, with a search for lower electronic states, 2 runs (93 to 95 atoms): 57 to 106 s each on 16 vCPUs (Intel Xeon).", "rev-vdW-DF2 force constants of an adsorbate by finite differences in our DFT code (95 atoms): 276 s on 16 vCPUs (Intel Xeon)."]}